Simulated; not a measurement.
{"formula": "Tl2GaBr3", "space_group": "Immm", "property": "electric field gradients and quadrupole couplings", "method": {"name": "r²SCAN+rVV10", "program": "dft", "known_error": "In our tests on 74 crystals, 83 quadrupole couplings of various elements lay typically 10% from the measured ones, and within 25% four times in five, though small ones can be far off."}, "notes": ["The gradients are for atoms at rest. Vzz is the tensor's principal value of largest size. A coupling is the size of eQVzz/h, for the isotope's tabulated quadrupole moment Q (Stone, IAEA, INDC(NDS)-0833, 2021). A site's number counts its element's sites in the structure's order.", "Spin–orbit coupling is left out, which can move the gradients at and beside Tl. In our tests it moved some heavy elements' by next to nothing, and Bi's in Bi₂Se₃ by over half.", "We haven't compared a gradient at Tl with measurement, so the known error doesn't cover it.", "The remaining notes are on the crystal's structure and ground state.", "Without spin–orbit coupling, the gap in r²SCAN+rVV10 of a halide of Tl or Pb is typically about 10% too narrow.", "With spin–orbit coupling a gap in r²SCAN+rVV10 is usually too narrow, so it needn't be nearer the real one than the gap without."], "values": {"sites": {"Tl": {"Vzz_1e21_V_per_m2": 1.96, "asymmetry": 0.46}, "Ga": {"Vzz_1e21_V_per_m2": 1.29, "asymmetry": 0.4, "isotope": "69Ga", "quadrupole_coupling_size_MHz": 5.31, "highest_NQR_line_MHz": 2.73}, "Br1": {"Vzz_1e21_V_per_m2": -1.2, "asymmetry": 0.16, "Vzz_axis": "along a", "isotope": "79Br", "quadrupole_coupling_size_MHz": 8.94, "highest_NQR_line_MHz": 4.49}, "Br2": {"Vzz_1e21_V_per_m2": -0.72, "asymmetry": 0.7, "Vzz_axis": "along b (towards a neighbouring Tl)", "isotope": "79Br", "quadrupole_coupling_size_MHz": 5.4, "highest_NQR_line_MHz": 2.91}}}, "structure": {"cell": {"a": 4.53, "b": 6.488, "c": 13.834}, "sites": [["Tl", "4i", 0, 0, 0.3302], ["Ga", "2a", 0, 0, 0], ["Br", "2d", 0.5, 0, 0.5], ["Br", "4j", 0.5, 0, 0.1533]], "relaxed_in": "r²SCAN+rVV10", "starting_structure": "a calculated one from the Alexandria database"}, "ground_state": {"method": "r²SCAN+rVV10", "program": "dft", "energy_above_hull_meV_per_atom": 106, "magnetic_order": "none"}, "notes_on_the_results": {"notes": ["By Löwdin's projections, Br1's p orbital along the axis of Vzz holds 1.78 electrons, and the two across it 1.78 each on average; Br2's p orbital along the axis of Vzz holds 1.78 electrons, and the two across it 1.77 each on average. These counts move charge from anions to cations, so they compare only between sites with like neighbours, and to about 0.03 electron. In our tests an imbalance of under 0.2 electron followed the gradient poorly."]}, "run_times": {"this_property": ["r²SCAN+rVV10 single point with electric field gradients (6 atoms, 192 k-points): 21 s on 4 vCPUs (Intel Xeon).", "r²SCAN+rVV10 single point (6 atoms, 192 k-points): 21 s on 4 vCPUs (Intel Xeon).", "Together these used 2.8 vCPU-minutes."]}}